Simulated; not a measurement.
{"material": "amorphous SiO₂/largely crystalline HfO₂ with an oxide layer of 75% Th and 25% Mo", "family": "dipole layers between amorphous silica and largely crystalline hafnia", "design": {"dopant": "Mo", "codopant": "Th", "share": 75}, "added_cations_1e14_per_cm2": {"Mo": 1.81, "Th": 5.44}, "method": "Learned potentials made this structure. NEP89 quenched the two films, and PET-MAD relaxed them, and then, with every mass set to 25 u, melted the middle of the stack at 5000 K, held it at 3200 K for 4.5 ps, cooled it to 1400 K in 9 ps and then to 100 K, and relaxed it. r²SCAN at 500 eV (PAW, Γ point, dipole correction) then relaxed it for up to 12 steps, towards 0.12 eV/Å. Atoms tagged 0 stayed where the potentials put them, and those tagged 2 moved as one body. The undoped stacks' and crystalline oxides' values were calculated beforehand in the DFT code, with the same PAW files. A threshold shift is the vacuum step of a blank, which is the same stack with a layer of HfO₂, less this stack's.", "check_against_measurements": "This method missed its check: for six elements, differences between mean shifts were 0.32 V off, where 0.25 was allowed and predicting no change gives 0.44. That supports a large change's direction, and not its size. The other quantities are unchecked. No measured shift was compared for Mo. No measured shift was compared for Th.", "limits": "There is no silicon channel, gate metal or fixed charge, and the layer was put at the interface by hand. The potentials have no explicit long-range electrostatics. PET-MAD's energies favour large dipoles more than r²SCAN's do, so it probably exaggerates differences between layers. The slab's free faces can set its gap. The melt's height is fixed by an assumed volume for each oxide, which the added thickness mostly repeats.", "note": "This is one small glass. Its step scatters from glass to glass by 0.6 to 1.2 V, depending on the layer, so only the mean of many is a prediction. A state's shares are as the DFT code divides it among the atoms, and another division would give other shares.", "zero_of_the_shifts": "The blank only adds HfO₂ to HfO₂, which should shift nothing, yet its vacuum step lies 0.26 ± 0.05 V from that of the stack with no layer, for an unknown cause. So the zero of these shifts is unsure by about that much, and those from the blank were mostly more negative than the measured ones.", "threshold_shift_of_all_cells_V": {"mean": -0.302, "standard_error": 0.068, "cells": 125, "mean_from_the_stack_with_no_layer": -0.033}, "r2SCAN": {"vacuum_step_hafnia_less_silica_eV": 0.671, "slab_gap_eV": 1.606, "highest_filled_state_shares": {"O": 0.95, "Si": 0.0, "Hf": 0.05, "Th": 0.0, "Mo": 0.0}, "lowest_empty_state_shares": {"O": 0.39, "Si": 0.01, "Hf": 0.01, "Th": 0.0, "Mo": 0.58}, "threshold_shift_V": -2.298, "largest_force_left_eV_per_angstrom": 0.143, "dopants": {"Mo": {"effective_coordination_number": 4.12, "oxygen_bond_angstrom": 1.788, "share_of_its_oxygens_on_Si": 0.22, "share_of_its_oxygens_on_Hf": 0.44}, "Th": {"effective_coordination_number": 5.29, "oxygen_bond_angstrom": 2.33, "share_of_its_oxygens_on_Si": 0.38, "share_of_its_oxygens_on_Hf": 0.66}}, "Si_O_Si_bridges": 40, "oxygens_on_one_Si": 17, "O_O_bonds": 0}, "structure_from_the_learned_potentials": {"cell_angstrom": [10.5, 10.5, 30.0], "elements": "O O O Si O Si Si Si O O O O O O Si O Si Si O O O O O O Si O Si O O Si Si Si O Si O O O Si Si O O O O O O O O Si O O O Si O Si O O O O O O Si O Si O Si O Si O Si O Si O O O O O O O Hf O O O O O O Hf Hf Hf O Hf O Hf O O Hf O O O O O O O O O O Hf O O Hf O O O O Hf O Hf Hf O O O O Hf O Hf O O Hf O O O Hf Hf O O Hf Hf Hf Hf O Hf Hf O O Hf Th O O Mo O O Th O O O Th O O Mo O O O Th O Th O O O O Th O", "tags": "10100011111111100111100011000101010111110011101110101110000000100111000011211211212212221111122212121121122211221111222221211221111121222221222111111111111111111111111111", "positions_angstrom": [[4.364, 6.271, 10.528], [4.009, 0.845, 5.711], [3.462, 1.486, 10.564], [4.506, 9.771, 5.826], [3.148, 3.468, 6.178], [2.521, 4.906, 6.775], [3.751, 4.928, 9.706], [8.31, 3.078, 8.824], [5.397, 9.849, 9.668], [9.731, 5.645, 10.843], [2.712, 5.245, 17.086], [9.133, 7.806, 12.137], [2.649, 4.115, 10.602], [8.265, 4.511, 12.699], [8.548, 0.351, 13.372], [4.399, 2.02, 8.071], [7.486, 9.611, 6.018], [5.519, 2.634, 9.055], [1.627, 2.295, 12.265], [5.931, 1.646, 10.286], [7.854, 10.118, 12.064], [7.993, 0.663, 5.876], [10.472, 0.589, 6.261], [8.596, 8.468, 5.603], [8.016, 8.701, 11.324], [7.084, 5.601, 10.429], [9.773, 7.464, 6.159], [3.448, 8.718, 5.115], [9.188, 4.302, 8.289], [4.82, 0.499, 10.677], [3.411, 1.947, 6.774], [8.347, 4.786, 11.131], [0.634, 7.739, 5.27], [2.958, 2.741, 11.48], [2.069, 1.305, 7.432], [4.376, 10.066, 11.914], [1.082, 7.023, 12.493], [8.406, 5.673, 16.868], [1.888, 5.083, 15.67], [6.812, 3.086, 8.22], [2.666, 6.396, 6.067], [0.243, 10.16, 8.656], [8.681, 8.849, 9.822], [7.648, 1.51, 14.007], [0.585, 4.093, 15.682], [9.349, 5.873, 6.086], [6.567, 7.95, 11.183], [10.386, 7.0, 11.428], [0.547, 7.938, 10.198], [8.902, 1.745, 8.155], [8.376, 3.312, 10.416], [9.834, 4.478, 6.8], [5.032, 3.992, 9.743], [0.97, 1.036, 13.09], [9.855, 1.278, 12.886], [1.863, 9.152, 6.955], [10.144, 7.732, 7.736], [6.03, 9.548, 5.245], [9.42, 3.087, 5.995], [0.948, 4.583, 6.949], [9.185, 1.55, 6.554], [3.348, 5.159, 8.132], [5.967, 6.758, 10.237], [7.209, 9.273, 7.58], [2.166, 7.961, 5.841], [4.124, 3.109, 12.6], [10.118, 8.702, 9.05], [1.42, 10.1, 12.466], [1.078, 0.036, 7.316], [4.611, 9.432, 7.424], [5.838, 8.989, 8.378], [5.655, 7.423, 8.767], [1.32, 4.265, 19.067], [7.047, 6.631, 19.673], [1.554, 4.281, 24.833], [4.534, 2.883, 16.661], [0.099, 7.7, 21.189], [3.992, 0.772, 24.882], [1.101, 0.499, 16.561], [9.205, 9.735, 20.195], [1.589, 2.535, 22.876], [8.829, 5.638, 15.256], [1.552, 0.781, 24.829], [6.805, 7.776, 24.833], [2.983, 10.236, 16.69], [5.43, 4.275, 23.359], [0.182, 4.278, 23.357], [8.098, 6.024, 24.457], [5.005, 4.09, 18.884], [1.131, 2.644, 20.643], [5.16, 7.204, 16.073], [1.206, 6.003, 20.461], [9.814, 1.583, 16.751], [3.995, 4.274, 24.883], [5.43, 0.774, 23.36], [9.243, 0.777, 24.885], [6.786, 1.327, 16.997], [1.591, 9.526, 22.875], [5.045, 9.218, 17.719], [9.246, 4.276, 24.883], [1.275, 7.414, 18.935], [4.69, 1.088, 18.758], [9.562, 2.529, 23.067], [9.965, 2.4, 19.324], [8.262, 7.434, 16.896], [8.097, 9.524, 24.459], [9.566, 9.529, 23.069], [4.313, 2.524, 23.07], [4.828, 9.767, 19.784], [3.11, 2.697, 20.166], [6.84, 6.027, 22.874], [9.564, 6.027, 23.064], [3.097, 5.832, 20.543], [6.435, 3.335, 17.562], [5.413, 7.954, 21.197], [3.131, 3.586, 18.219], [8.095, 2.526, 24.46], [4.315, 9.523, 23.067], [6.841, 9.521, 22.876], [6.805, 4.278, 24.83], [1.554, 7.775, 24.827], [6.401, 7.531, 17.937], [1.591, 6.023, 22.871], [0.866, 9.467, 20.209], [0.297, 4.339, 21.298], [4.315, 6.024, 23.067], [0.179, 0.78, 23.36], [1.794, 2.3, 17.449], [2.898, 9.342, 19.71], [5.384, 0.644, 21.197], [4.879, 0.571, 16.74], [5.246, 2.501, 20.404], [9.246, 7.774, 24.88], [0.687, 0.754, 21.181], [0.182, 7.775, 23.355], [5.433, 7.773, 23.36], [2.846, 6.023, 24.455], [2.845, 2.526, 24.458], [3.995, 7.773, 24.884], [10.423, 3.489, 17.645], [2.846, 9.523, 24.457], [6.838, 2.524, 22.877], [6.802, 0.775, 24.83], [5.049, 6.052, 20.422], [8.788, 3.35, 14.488], [8.341, 3.639, 16.723], [9.647, 5.379, 17.88], [5.487, 8.103, 14.584], [6.823, 5.438, 17.308], [4.578, 6.936, 18.65], [2.757, 8.54, 11.908], [6.902, 9.22, 19.261], [6.065, 3.748, 14.654], [3.062, 4.34, 14.731], [7.924, 8.2, 21.027], [0.452, 10.302, 18.45], [4.016, 7.796, 13.536], [4.452, 3.131, 14.454], [5.661, 9.754, 15.149], [7.024, 2.492, 19.327], [5.494, 4.281, 21.303], [2.725, 7.931, 17.428], [9.07, 9.704, 14.368], [8.615, 0.734, 18.565], [1.507, 6.619, 15.366], [0.708, 8.97, 16.186], [6.986, 7.588, 13.937], [4.398, 1.415, 14.699], [9.868, 7.764, 15.016], [1.283, 1.128, 14.643]]}, "structure_after_r2SCAN": {"cell_angstrom": [10.5, 10.5, 30.0], "elements": "O O O Si O Si Si Si O O O O O O Si O Si Si O O O O O O Si O Si O O Si Si Si O Si O O O Si Si O O O O O O O O Si O O O Si O Si O O O O O O Si O Si O Si O Si O Si O Si O O O O O O O Hf O O O O O O Hf Hf Hf O Hf O Hf O O Hf O O O O O O O O O O Hf O O Hf O O O O Hf O Hf Hf O O O O Hf O Hf O O Hf O O O Hf Hf O O Hf Hf Hf Hf O Hf Hf O O Hf Th O O Mo O O Th O O O Th O O Mo O O O Th O Th O O O O Th O", "tags": "10100011111111100111100011000101010111110011101110101110000000100111000011211211212212221111122212121121122211221111222221211221111121222221222111111111111111111111111111", "positions_angstrom": [[4.346, 6.223, 10.495], [4.009, 0.845, 5.711], [3.504, 1.471, 10.612], [4.506, 9.771, 5.826], [3.148, 3.468, 6.178], [2.521, 4.906, 6.775], [3.719, 4.877, 9.707], [8.319, 3.077, 8.85], [5.38, 9.835, 9.671], [9.692, 5.66, 10.823], [2.0, 5.396, 16.994], [9.153, 7.836, 12.128], [2.577, 4.048, 10.513], [8.132, 4.639, 12.692], [8.425, 0.408, 13.129], [4.399, 2.02, 8.071], [7.486, 9.611, 6.018], [5.524, 2.61, 9.071], [1.5, 2.224, 12.157], [5.969, 1.623, 10.291], [7.635, 10.055, 11.959], [7.993, 0.663, 5.876], [10.472, 0.589, 6.261], [8.596, 8.468, 5.603], [7.968, 8.648, 11.297], [7.07, 5.538, 10.304], [9.773, 7.464, 6.159], [3.448, 8.718, 5.115], [9.188, 4.302, 8.289], [4.87, 0.488, 10.734], [3.411, 1.947, 6.774], [8.311, 4.795, 11.126], [0.634, 7.739, 5.27], [2.86, 2.714, 11.471], [2.069, 1.305, 7.432], [4.466, 10.06, 11.971], [1.206, 6.938, 12.29], [7.807, 5.838, 16.975], [1.254, 5.19, 15.552], [6.818, 3.078, 8.245], [2.666, 6.396, 6.067], [0.243, 10.16, 8.656], [8.63, 8.808, 9.787], [7.574, 1.656, 13.658], [-0.046, 4.184, 15.612], [9.349, 5.873, 6.086], [6.558, 7.832, 11.189], [10.395, 6.993, 11.4], [0.511, 7.958, 10.161], [8.902, 1.745, 8.155], [8.402, 3.307, 10.436], [9.834, 4.478, 6.8], [5.002, 3.946, 9.761], [0.773, 0.993, 12.968], [9.763, 0.975, 12.379], [1.863, 9.152, 6.955], [10.144, 7.732, 7.736], [6.03, 9.548, 5.245], [9.42, 3.087, 5.995], [0.948, 4.583, 6.949], [9.185, 1.55, 6.554], [3.348, 5.159, 8.132], [5.948, 6.692, 10.205], [7.209, 9.273, 7.58], [2.166, 7.961, 5.841], [3.881, 3.233, 12.65], [10.08, 8.712, 9.045], [1.492, 10.079, 12.562], [1.078, 0.036, 7.316], [4.611, 9.432, 7.424], [5.838, 8.989, 8.378], [5.655, 7.423, 8.767], [0.705, 4.45, 19.074], [6.386, 6.822, 19.72], [0.833, 4.471, 24.807], [3.881, 3.074, 16.64], [-0.622, 7.891, 21.17], [3.272, 0.962, 24.857], [0.46, 0.677, 16.482], [8.539, 9.933, 20.147], [0.868, 2.724, 22.851], [8.169, 5.772, 15.352], [0.832, 0.971, 24.804], [6.084, 7.965, 24.808], [2.355, 10.5, 16.696], [4.709, 4.465, 23.334], [-0.539, 4.468, 23.332], [7.377, 6.214, 24.432], [4.349, 4.265, 18.857], [0.494, 2.821, 20.656], [4.864, 7.367, 15.992], [0.511, 6.193, 20.457], [9.192, 1.805, 16.658], [3.274, 4.464, 24.858], [4.709, 0.963, 23.335], [8.522, 0.967, 24.86], [6.164, 1.539, 16.933], [0.87, 9.716, 22.85], [4.378, 9.365, 17.668], [8.525, 4.466, 24.857], [0.585, 7.657, 18.958], [4.092, 1.252, 18.726], [8.84, 2.719, 23.042], [9.336, 2.594, 19.298], [7.677, 7.604, 16.997], [7.376, 9.714, 24.433], [8.846, 9.719, 23.044], [3.592, 2.714, 23.044], [4.181, 9.955, 19.798], [2.462, 2.857, 20.135], [6.119, 6.216, 22.848], [8.844, 6.216, 23.038], [2.405, 6.055, 20.494], [5.786, 3.531, 17.556], [4.682, 8.157, 21.158], [2.473, 3.774, 18.198], [7.374, 2.716, 24.435], [3.594, 9.713, 23.042], [6.12, 9.71, 22.851], [6.084, 4.468, 24.804], [0.834, 7.964, 24.801], [5.78, 7.719, 17.954], [0.87, 6.212, 22.845], [0.155, 9.646, 20.154], [-0.387, 4.52, 21.27], [3.594, 6.214, 23.042], [-0.542, 0.969, 23.334], [1.156, 2.48, 17.417], [2.242, 9.54, 19.615], [4.671, 0.836, 21.188], [4.269, 0.71, 16.73], [4.592, 2.689, 20.389], [8.526, 7.964, 24.854], [0.017, 0.937, 21.138], [-0.539, 7.965, 23.329], [4.712, 7.963, 23.335], [2.125, 6.213, 24.43], [2.124, 2.715, 24.433], [3.274, 7.963, 24.858], [9.833, 3.686, 17.668], [2.125, 9.712, 24.432], [6.118, 2.714, 22.852], [6.081, 0.964, 24.804], [4.364, 6.24, 20.398], [8.25, 3.504, 14.638], [7.768, 3.841, 16.901], [9.117, 5.611, 17.921], [5.249, 8.28, 14.549], [6.227, 5.616, 17.409], [3.954, 7.074, 18.588], [2.745, 8.547, 11.805], [6.218, 9.415, 19.257], [5.601, 3.815, 14.826], [2.483, 4.429, 14.676], [7.266, 8.386, 21.028], [-0.22, 10.521, 18.388], [3.944, 7.717, 13.408], [3.947, 3.272, 14.544], [5.138, 9.925, 15.131], [6.374, 2.663, 19.304], [4.772, 4.471, 21.279], [2.086, 8.212, 17.506], [8.851, 9.895, 14.304], [7.972, 0.969, 18.528], [0.78, 6.656, 15.102], [0.212, 9.085, 16.248], [6.868, 7.934, 14.047], [3.781, 1.553, 14.7], [9.27, 7.882, 15.098], [0.727, 1.256, 14.54]]}, "run_times": ["melt and quench of 2 cells with the learned potential PET-MAD, 64 runs (170 atoms): 2,316 to 6,025 s each on 4 vCPUs (AMD EPYC, Intel Xeon).", "r²SCAN relaxation, 127 runs (170 atoms): 137 to 1,621 s each on 16 vCPUs (AMD EPYC, Intel Xeon).", "HSE06 single point, 4 runs (170 atoms): 528 to 2,302 s each on 16 vCPUs (AMD EPYC, Intel Xeon)."]}